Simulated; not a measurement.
{"formula": "Tl3PbCu2F9", "space_group": "C2/m", "property": "band gap", "method": {"name": "HSE06, without phonons or spin–orbit coupling, but for the values that name the coupling", "program": "dft", "known_error": "In our tests on 44 magnetic insulators of 3d metals, HSE06 missed the measured gap, mostly an edge of absorption, by 0.7 eV on average, and was usually too wide."}, "notes": ["HSE06's band edges were sought on its k-mesh, at points where the ground state's bands lie at or near their edges, and where its own levels pointed to a narrower gap. So a place that symmetry doesn't fix is usually taken from those bands, and is only rough.", "Excitations within a partly filled d shell can absorb light far below this gap.", "That is with the moments along c, and is only an estimate, since a magnet's band edges may be other states in the two methods.", "Coordinates of k are in the reciprocal axes of the conventional cell.", "The remaining notes are on the crystal's structure and ground state.", "r²SCAN can choose the wrong magnetic order, or give one to a crystal that really has none."], "caution": "The crystal's structure or ground state is in some doubt; see the notes after the results.", "structure": {"cell": {"a": 18.58, "b": 5.936, "c": 10.425, "beta": 121.98}, "sites": [["Tl", "2a", 0, 0, 0], ["Tl", "2d", 0, 0.5, 0.5], ["Tl", "4i", 0.1226, 0, 0.459], ["Tl", "4i", 0.3314, 0, 0.0033], ["Pb", "4i", 0.2488, 0, 0.2759], ["Cu", "4i", 0.0898, 0, 0.7664], ["Cu", "4i", 0.4376, 0, 0.782], ["F", "2b", 0, 0.5, 0], ["F", "2c", 0, 0, 0.5], ["F", "4i", 0.1852, 0, 0.0229], ["F", "4i", 0.379, 0, 0.5727], ["F", "8j", 0.0182, 0.2329, 0.7742], ["F", "8j", 0.1405, 0.2567, 0.2193], ["F", "8j", 0.1565, 0.2277, 0.7471]], "relaxed_in": "r²SCAN", "starting_structure": "a calculated one from the Alexandria database"}, "values": {"band_gap_eV": 3.73, "gap_type": "indirect", "valence_top_at": "zone-boundary point k = (0.5, 0.5, 0)", "conduction_bottom_at": "zone-boundary point k = (1, 0, 0)", "least_direct_gap_eV": 3.8, "least_direct_gap_at": "near k = (0, 0.42, 0)", "band_gap_with_spin_orbit_eV": 3.72, "sizes_of_the_largest_moments_within_atomic_spheres_μB": {"Cu": 0.82}}, "ground_state": {"method": "r²SCAN", "program": "dft", "energy_above_hull_meV_per_atom": 40, "band_gap_eV": 1.06, "band_gap_with_spin_orbit_eV": 1.05, "magnetic_order": "antiferromagnetic"}, "notes_on_the_results": {"notes": ["The gap with spin–orbit coupling is HSE06's, less the 0.01 eV that the coupling takes from the gap in r²SCAN on this structure.", "The remaining notes are on the crystal's structure and ground state.", "The crystal's relaxation began in space group P-3m1 with 15 atoms in the primitive cell, and didn't keep that symmetry.", "Against the structure on which the magnetic orders were first compared, the lowest one's relaxation strains the crystal by up to 3.3% and shifts atoms by up to 0.58 Å."]}, "run_times": {"this_property": ["HSE06 single point with band energies (30 atoms, 24 k-points, bands at 6 k-points, spin-polarised): 2.8 min on 32 vCPUs (Intel Xeon)."]}}